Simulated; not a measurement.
{"formula": "SrPtUO6", "space_group": "P-31c", "property": "spin–orbit splittings at the band edges", "method": {"name": "r²SCAN with spin–orbit coupling", "program": "dft", "known_error": "In our tests on 11 semiconductors with no atom heavier than tellurium, r²SCAN's split-off energies were typically 5% under the measured ones (in Carrier and Wei, arXiv:cond-mat/0403409), while its gaps are usually too narrow, and its spin splittings have had only one test against measurement (Sakano et al., arXiv:1205.3005)."}, "notes": ["The bands, and so the gap, were made self-consistent with spin–orbit coupling, with no atom moved.", "The crystal has an inversion, which with time reversal keeps every level twofold, so no band's spins are split.", "The remaining notes are on the crystal's structure and ground state.", "Where empty 5f levels set the gap, that in r²SCAN can be far narrower than a hybrid functional's, and we haven't tested it against measurement.", "With spin–orbit coupling a gap in r²SCAN is usually too narrow, so it needn't be nearer the real one than the gap without."], "structure": {"cell": {"a": 5.351, "c": 11.024}, "sites": [["Sr", "2b", 0, 0, 0], ["Pt", "2c", "1/3", "2/3", 0.25], ["U", "2d", "2/3", "1/3", 0.25], ["O", "12i", 0.0104, 0.3643, 0.1472]], "relaxed_in": "r²SCAN", "starting_structure": "a calculated one from the Alexandria database"}, "values": {"r²SCAN_gap_without_the_coupling_eV": 1.43, "r²SCAN_gap_with_the_coupling_eV": 1.29, "valence_top_at": "Γ", "conduction_bottom_at": "Γ", "valence_spin_splitting_meV": 0, "valence_spin_splitting_coefficient_α_eV_Å": 0, "conduction_spin_splitting_meV": 0, "conduction_spin_splitting_coefficient_α_eV_Å": 0}, "ground_state": {"method": "r²SCAN", "program": "dft", "energy_above_hull_meV_per_atom": 69, "magnetic_order": "none"}, "notes_on_the_results": {"notes": ["Without the coupling, neither edge is a threefold level that lies clear of the other bands, so no split-off energy is given."]}, "run_times": {"this_property": ["r²SCAN+SOC single point with band energies (18 atoms, 48 k-points, with a search for the band edges over many further k-points): 9 s on 16 vCPUs (AMD EPYC)."]}}